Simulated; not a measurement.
{"formula": "KInSi2O6", "space_group": "C2/c", "property": "effective masses", "method": {"name": "r²SCAN without spin–orbit coupling or phonons, as the bare bands' conductivity masses, averaged over each edge's carriers at 300 K", "program": "The DFT code and BoltzTraP2 26.3.1", "known_error": "We have no test on bands as narrow as its holes', whose masses depend strongly on the functional, and whose real carriers often hop as small polarons, while in our tests the electrons' masses of 12 semiconductors were 8% off HSE06's."}, "notes": ["A carrier's mass is the harmonic mean over directions.", "The distance to the next band is the least at one k-point, among the states within 0.1 eV of the edge.", "Coordinates of k are in the reciprocal axes of the conventional cell.", "The remaining notes are on the crystal's structure and ground state.", "The gap in r²SCAN is typically 20 to 30% too narrow, by our tests."], "values": {"electron_mass_mₑ": 0.46, "electron_masses_by_direction_mₑ": {"at 4° from the normal to the bc plane": 0.43, "along b": 0.44, "at 4° from c": 0.52}, "electron_density_of_states_mass_mₑ": 0.45, "effective_density_of_conduction_states_at_300_K_per_cm3": 7.7e+18, "conduction_bottom_at": "Γ", "distance_to_the_next_conduction_band_eV": 2.13, "hole_mass_mₑ": 5.5, "hole_masses_by_direction_mₑ": {"along c": 2.5, "along b": 8.7, "normal to the bc plane": 28}, "hole_density_of_states_mass_mₑ": 9.5, "effective_density_of_valence_states_at_300_K_per_cm3": 7.4e+20, "valence_top_at": "near k = (0.56, 0, −0.02)", "distance_to_the_next_valence_band_eV": 0.0}, "structure": {"cell": {"a": 9.99, "b": 9.439, "c": 5.391, "beta": 103.97}, "sites": [["K", "4e", 0, 0.1871, 0.25], ["In", "4e", 0, 0.6081, 0.25], ["Si", "8f", 0.2152, 0.0848, 0.7877], ["O", "8f", 0.1167, 0.4286, 0.1378], ["O", "8f", 0.1511, 0.2391, 0.7244], ["O", "8f", 0.1605, 0.0123, 0.0249]], "relaxed_in": "r²SCAN", "starting_structure": "a calculated one from the Open Quantum Materials Database"}, "ground_state": {"method": "r²SCAN", "program": "dft", "energy_above_hull_meV_per_atom": 6, "magnetic_order": "none"}, "run_times": {"this_property": ["r²SCAN single point with band energies, 5 runs (20 atoms, 40 k-points): from 7 s (bands at 76 k-points) to 20 s (bands at 320 k-points) on 16 vCPUs, summing to 60 s.", "r²SCAN single point with band energies (20 atoms, 40 k-points, bands at 1 k-point): 8 s on 4 vCPUs (Intel Xeon).", "BoltzTraP2, band interpolation and Boltzmann transport (20 atoms, 7 bands, 534 irreducible k-points): 7 s on 4 vCPUs (Intel Xeon).", "Together these used 17 vCPU-minutes."]}}